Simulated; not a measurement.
{"formula": "Rb3Np2ZrSe6", "space_group": "C2/m", "property": "band gap", "method": {"name": "HSE06, without phonons or spin–orbit coupling", "program": "dft", "known_error": "We have no test on such magnets, and in our tests on four magnetic dioxides of actinides HSE06 missed the measured gap by 0.3 eV on average."}, "notes": ["The least direct gap is taken within one spin.", "HSE06 with spin–orbit coupling isn't set up here for magnets.", "Spin–orbit coupling, which is left out, splits a partly filled f shell, and may change this gap markedly.", "Coordinates of k are in the reciprocal axes of the conventional cell.", "The remaining notes are on the crystal's structure and ground state.", "A partly filled 5f shell has several states in r²SCAN, and a calculation can end in one that is up to 0.1 eV per atom above the lowest, with another gap and another ranking of the magnetic orders. In our tests, r²SCAN's volumes for metals with moments on uranium, plutonium or americium ran from 6% too small to 15% too large.", "The ground state's moments on neptunium are the spins alone, without the orbital moments that spin–orbit coupling brings. The real moments on neptunium, and their order, may be quite different, and in many such metals they vanish.", "DFT can miss strong correlation in the 5f bands of neptunium, so the real states at the Fermi level may be quite different.", "r²SCAN+rVV10 can give a metal moments that are too large, or that the real one lacks, and can choose the wrong order."], "caution": "The crystal's structure or ground state is in some doubt; see the notes after the results.", "values": {"band_gap_eV": 0.27, "gap_type": "indirect", "valence_top_at": "zone-boundary point k = (0, 0, 0.5)", "conduction_bottom_at": "zone-boundary point k = (0.5, 0.5, −0.5)", "least_direct_gap_eV": 0.46, "least_direct_gap_at": "zone-boundary point k = (0.5, 0.5, −0.5)", "band_gap_with_spin_orbit_eV": null}, "structure": {"cell": {"a": 7.31, "b": 12.53, "c": 8.269, "beta": 106.65}, "sites": [["Rb", "2a", 0, 0, 0], ["Rb", "4g", 0, 0.3303, 0], ["Np", "4h", 0, 0.1702, 0.5], ["Zr", "2d", 0, 0.5, 0.5], ["Se", "4i", 0.2523, 0, 0.6971], ["Se", "8j", 0.2274, 0.3414, 0.7002]], "relaxed_in": "r²SCAN+rVV10", "starting_structure": "a calculated one from the Alexandria database"}, "ground_state": {"method": "r²SCAN+rVV10", "program": "dft", "energy_above_hull_meV_per_atom": 30, "band_gap_eV": 0.0, "band_gap_with_spin_orbit_eV": 0.0, "magnetic_order": "ferromagnetic", "kind_of_order_is_decided_in_this_method": false}, "notes_on_the_results": {"notes": ["Both edges belong to the majority spin.", "The remaining notes are on the crystal's structure and ground state.", "The magnetic order is undecided, since the lowest states are too close to rank with confidence."]}, "run_times": {"this_property": ["HSE06 single point with band energies, 2 runs (12 atoms, 45 k-points, bands at 7 k-points, spin-polarised): 19 to 21 min each on 16 vCPUs (Intel Xeon).", "HSE06 single point with band energies (12 atoms, 45 k-points, bands at 7 k-points, spin-polarised): 9.2 min on 32 vCPUs (Intel Xeon).", "PBEsol+U single point, 3 runs (12 atoms, 8 k-points, spin-polarised): 20 s to 2.6 min each on 4 vCPUs (Intel Xeon), summing to 4.1 min.", "PBEsol+U search for the lowest filling of the orbitals (12 atoms, 8 k-points, spin-polarised, light settings): 2.4 min on 4 vCPUs (Intel Xeon).", "Together these used 16 vCPU-hours."]}}